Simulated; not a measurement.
{"formula": "CdGa2Se4", "space_group": "I-4", "property": "orbital make-up of the electronic states", "method": {"name": "r²SCAN+rVV10, with Löwdin's projections of the states", "program": "our DFT code", "known_error": "In our tests on 61 crystals, our DFT code and VASP agreed within 0.05 eV on a centre and 1 point on a share nine times in ten, but another choice of orbitals often changes a share by 10 to 60% of itself, and typically moves a centre by 0.1 eV, or by 0.3 for an early metal's d and 0.7 for a metal's p."}, "notes": ["Our DFT code projects the states on free atoms' orbitals, made orthogonal by Löwdin's method, and our own script averages over energy, so counts and shares are approximate.", "A shell's centre is the mean energy of the middle 80% of its filled states, over all its element's atoms, and its marks are the means around their 10% and 90% points. Its count includes its share of the bonds, so a formally empty shell has one too.", "In our tests against measurement (in arXiv:1505.05245 and arXiv:2007.11150), r²SCAN put the d states of Zn and Cd 1.6 to 3.2 eV too high.", "Energies are from the valence-band top, and states are counted down to −17 eV. A shell may have gaps between its marks, so its centre is a mean and needn't be a level. Weight in a distant band can pull a mark far out, and the centre too.", "The shares of the highest filled and the lowest empty state are means over any states that are degenerate with them. Those within 0.3 eV can differ, since a flatter band nearby can outweigh that state.", "These states are calculated without spin–orbit coupling, which would split Se 4p.", "The remaining notes are on the crystal's structure and ground state.", "The gap in r²SCAN+rVV10 is typically 20 to 30% too narrow, by our tests."], "caution": "Some of these results are doubtful; see the notes after them.", "structure": {"cell": {"a": 5.764, "c": 10.745}, "sites": [["Cd", "2a", 0, 0, 0], ["Ga", "2b", 0, 0, 0.5], ["Ga", "2c", 0, 0.5, 0.25], ["Se", "8g", 0.2399, 0.2251, 0.3611]], "relaxed_in": "r²SCAN+rVV10", "starting_structure": "a measured one from the Crystallography Open Database"}, "values": {"filled_shells": {"Cd 4d": {"electrons_per_atom": 10.0, "centre_eV": -7.84, "lower_mark_eV": -8.0, "upper_mark_eV": -7.6}, "Ga 4s": {"electrons_per_atom": 1.0, "centre_eV": -6.94, "lower_mark_eV": -13.1, "upper_mark_eV": -4.2}, "Ga 4p": {"electrons_per_atom": 1.8, "centre_eV": null, "lower_mark_eV": null, "upper_mark_eV": -1.4}, "Se 4p": {"electrons_per_atom": 4.6, "centre_eV": -2.11, "lower_mark_eV": -5.2, "upper_mark_eV": -0.5}}, "shares_within_0.3_eV_of_the_valence_band_top_percent": {"Se 4p": 93, "Ga 4p": 2, "Cd 4d": 1, "the rest": 4}, "shares_within_0.3_eV_of_the_conduction_band_bottom_percent": {"Se 4p": 27, "Ga 4s": 26, "Ga 4p": 2, "the rest": 45}, "shares_of_the_highest_filled_state_percent": {"Se 4p": 94, "Cd 4d": 1, "Ga 4p": 1, "the rest": 3}, "shares_of_the_lowest_empty_state_percent": {"Ga 4s": 27, "Se 4p": 23, "the rest": 49}}, "ground_state": {"method": "r²SCAN+rVV10", "program": "our DFT code", "energy_above_hull_meV_per_atom": 0, "magnetic_order": "none"}, "notes_on_the_results": {"notes": ["Part of Ga 4p lies far down, among the s bands, which pull its lower mark down to −12.6 eV, and can pull its centre too, which comes out at −5.33 eV, so neither is given as a value.", "The rest of the states lies in shells that aren't named, such as most elements' outer s, or in no orbital, as between the atoms. At the conduction-band bottom it is so large that the named shells are a poor description. Most metals' empty p shells aren't projected on, so their neighbours' counts and shares take in part of that weight.", "The remaining notes are on the crystal's structure and ground state.", "Only estimates put some other structures of this formula higher, so one may still be lower. They rest partly on a stored DFT result in our DFT code's r²SCAN+D4, shifted by a fit to the scale of our DFT code's r²SCAN+rVV10, and partly on a structure that a learned potential relaxed, and DFT didn't."]}, "run_times": {"this_property": ["Our DFT code, r²SCAN+rVV10 single point with density of states (7 atoms, 5×5×5 k-mesh, 11×11×11 k-mesh for the density of states): 19 s on 16 vCPUs (AMD EPYC)."]}}